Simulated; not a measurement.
{"formula": "K2SbF5", "space_group": "Cmcm", "property": "Seebeck coefficient against doping and temperature", "of": {"carriers": "electrons"}, "method": {"name": "Boltzmann equation at a constant relaxation time, on r²SCAN's bands with spin–orbit coupling", "program": "The DFT code and BoltzTraP2 26.3.1", "known_error": "In our only tests with gaps over 1 eV in r²SCAN, on three oxides and TiCoSb, whose gaps reach 2.2 eV, it fell short of all 14 measured coefficients, typically by a third."}, "notes": ["BoltzTraP2 interpolated the bands from 134 k-points that symmetry leaves distinct, and misses further points near the edges by about 1 meV.", "Each mass is that of one parabolic band with as many electrons and the same conductivity or Seebeck coefficient.", "The values without an axis are for grains of all orientations side by side.", "While one sign of carrier conducts, the coefficient depends on how the relaxation time changes with energy, and not on its length. The second set of values has scattering in proportion to the density of states, which in doped crystals missed measurements by more, nearly always falling short, and sometimes had the wrong sign.", "Doping only moves the Fermi level in the static crystal's bands, which is crude at 10²¹ per cm³. Phonon drag and polarons are left out, and whether the crystal can be so doped or so heated isn't calculated.", "The remaining notes are on the crystal's structure and ground state.", "The gap of a halide in r²SCAN is typically 25 to 35% too narrow, by our tests."], "caution": "Some of these results are doubtful; see the notes after them.", "values": {"net_doping_per_cm3": [1e+18, 1e+19, 1e+20, 1e+21], "seebeck_coefficient_microvolt_per_K": {"300 K": [-570, -372, -185, -67], "600 K": [-679, -481, -289, -135], "900 K": [-750, -552, -356, -181]}, "seebeck_coefficient_with_scattering_by_density_of_states_microvolt_per_K": {"300 K": [-510, -313, -127, -4], "600 K": [-604, -406, -213, -68], "900 K": [-677, -479, -285, -127]}, "seebeck_coefficient_by_axis_microvolt_per_K": {"a": {"300 K": [-576, -379, -192, -59], "600 K": [-673, -475, -281, -110], "900 K": [-730, -531, -335, -153]}, "b": {"300 K": [-574, -376, -189, -46], "600 K": [-661, -463, -267, -90], "900 K": [-707, -509, -312, -123]}, "c": {"300 K": [-564, -366, -178, -85], "600 K": [-691, -494, -303, -166], "900 K": [-776, -578, -383, -210]}}, "conductivity_over_relaxation_time_1e18_per_ohm_m_s": {"300 K": [0.021, 0.21, 2.0, 12], "600 K": [0.015, 0.15, 1.5, 11], "900 K": [0.012, 0.12, 1.2, 10]}, "conductivity_over_relaxation_time_by_axis_1e18_per_ohm_m_s": {"a": {"300 K": [0.019, 0.19, 1.8, 12], "600 K": [0.014, 0.14, 1.3, 9.6], "900 K": [0.01, 0.1, 1.0, 8.1]}, "b": {"300 K": [0.015, 0.15, 1.4, 8.5], "600 K": [0.01, 0.1, 0.96, 6.5], "900 K": [0.007, 0.07, 0.68, 5.1]}, "c": {"300 K": [0.031, 0.3, 2.8, 16], "600 K": [0.022, 0.22, 2.1, 17], "900 K": [0.019, 0.19, 1.9, 18]}}, "fermi_level_above_the_conduction_band_bottom_eV": {"300 K": [-0.11, -0.05, 0.02, 0.14], "600 K": [-0.29, -0.17, -0.04, 0.12], "900 K": [-0.49, -0.31, -0.13, 0.08]}, "conductivity_mass_in_electron_masses": {"300 K": [1.3, 1.3, 1.4, 2.3], "600 K": [1.9, 1.9, 1.9, 2.5], "900 K": [2.3, 2.3, 2.4, 2.7]}, "seebeck_mass_in_electron_masses": {"300 K": [1.8, 1.8, 1.8, 2.3], "600 K": [2.1, 2.1, 2.2, 2.6], "900 K": [2.4, 2.4, 2.5, 2.7]}, "highest_power_factor_over_relaxation_time_1e10_W_per_m_K2_s": {"300 K": 6.9, "600 K": 20, "900 K": 34}, "doping_at_that_power_factor_per_cm3": {"300 K": 1e+20, "600 K": 1e+21, "900 K": 1e+21}, "seebeck_coefficient_at_that_power_factor_microvolt_per_K": {"300 K": -157, "600 K": -135, "900 K": -181}, "gap_of_these_bands_eV": 5.26}, "structure": {"cell": {"a": 6.225, "b": 13.275, "c": 6.55}, "sites": [["K", "4c", 0, 0.0612, 0.25], ["K", "4c", 0, 0.7441, 0.25], ["Sb", "4c", 0, 0.411, 0.25], ["F", "4c", 0, 0.2635, 0.25], ["F", "16h", 0.238, 0.381, 0.0337]], "relaxed_in": "r²SCAN", "starting_structure": "a measured one from the Crystallography Open Database"}, "ground_state": {"method": "r²SCAN", "program": "dft", "energy_above_hull_meV_per_atom": 0, "magnetic_order": "none"}, "notes_on_the_results": {"notes": ["The bands have a gap of 5.26 eV, against a gap of 5.29 eV without spin–orbit coupling.", "Within 0.3 eV of their bottom, the conduction bands have minima at a point near k = (0, 1, 0.2) (2 valleys), at the zone-boundary point k = (0.5, 0.5, 0) (one valley, 0.18 eV higher), at the zone-boundary point k = (0.5, 0.5, 0) (2 valleys, 0.25 eV higher) and at the zone-boundary point k = (0, 1, 0) (one valley, 0.28 eV higher). Here k is in the reciprocal axes of the conventional cell. Valleys with a barrier of under 15 meV between them count as one.", "The highest power factor is sought among the dopings of 10¹⁷ to 10²¹ per cm³ that give the coefficient the carriers' own sign, and leave the Fermi level within 0.5 eV of the gap. At 600 and 900 K it is still rising at one of those limits."]}, "run_times": {"this_property": ["r²SCAN+SOC single point with band energies, 2 runs (16 atoms, 36 k-points): 22 s (bands at 36 k-points) and 44 s (bands at 138 k-points) on 16 vCPUs (AMD EPYC).", "BoltzTraP2, band interpolation and Boltzmann transport (16 atoms, 6 bands, 134 irreducible k-points): 3 s on 4 vCPUs (Intel Xeon).", "BoltzTraP2, band interpolation and search for valleys (16 atoms, 6 bands, 134 irreducible k-points): 2 s on 4 vCPUs (Intel Xeon).", "Together these used 18 vCPU-minutes."]}}